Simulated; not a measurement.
{"formula": "La2YAu", "space_group": "P4mm", "property": "Bader charges", "method": {"name": "r²SCAN, with Bader's analysis of the density", "program": "our DFT code", "known_error": "In our tests on over 100 crystals, our DFT code's and VASP's mean charges of an element differed by 0.01 e in the median, and by about 0.3 e at most, in perchlorates, where our DFT code's match a calculation with all the electrons."}, "notes": ["Sites are numbered by element in the order of the structure's list, and are given only where an element's atoms differ by 0.05 e or more.", "A Bader charge is not an oxidation state: in a salt it's usually smaller, and in an alloy it also counts how the atoms share the space.", "Our own script averages the atoms' charges, and gives any maximum of the density on a bond between two like atoms of a non-metal or metalloid to those atoms.", "Electrons between the atoms, as in an electride, count as an atom's unless the density has a maximum there.", "The values leave out spin–orbit coupling.", "The remaining notes are on the crystal's structure and ground state.", "r²SCAN can give a metal moments that are too large, or that the real one lacks, and can choose the wrong order."], "values": {"mean_charges_e": {"La": 0.34, "Y": 1.14, "Au": -1.83}, "charges_of_unlike_sites_e": {"La1": 0.73, "La2": -0.04}, "mean_basin_volumes_Å3": {"La": 33.9, "Y": 21.8, "Au": 33.5}}, "structure": {"cell": {"a": 3.707, "c": 8.953}, "sites": [["La", "1a", 0, 0, 0], ["La", "1b", 0.5, 0.5, 0.3056], ["Y", "1a", 0, 0, 0.5973], ["Au", "1b", 0.5, 0.5, 0.7703]], "relaxed_in": "r²SCAN", "starting_structure": "a calculated one from the Alexandria database"}, "ground_state": {"method": "r²SCAN", "program": "our DFT code", "energy_above_hull_meV_per_atom": 56, "magnetic_order": "antiferromagnetic"}, "run_times": {"this_property": ["Our DFT code, r²SCAN single point with Bader charges (8 atoms, 900 k-points, spin-polarised): 1.9 min on 16 vCPUs (AMD EPYC)."]}}